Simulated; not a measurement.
{"formula": "Zr4Zn", "space_group": "I4/m", "property": "magnetic moments under pressure", "method": {"name": "r²SCAN, from cells of slightly less and more volume with the shape and atoms relaxed, at 0 K", "program": "dft", "known_error": "In our tests of r²SCAN on three strongly magnetic metals, the net moment's fall with pressure was within 12% of the measured one in two of them, but three times too small in YFe₂, and in 29 crystals whose d ln m/d ln V was 1 or more, another meta-GGA found no magnetic order in half, and typically differed by a factor of two in the rest."}, "caution": "The crystal's structure or ground state is in some doubt; see the notes after the results.", "structure": {"cell": {"a": 6.994, "c": 4.358}, "sites": [["Zr", "8h", 0.1909, 0.3816, 0], ["Zn", "2a", 0, 0, 0]], "relaxed_in": "r²SCAN", "starting_structure": "a calculated one from the Alexandria database"}, "values": {"log_moment_slope_with_log_volume": 3.29, "hydrostatic_bulk_modulus_GPa": 91.2}, "ground_state": {"method": "r²SCAN", "program": "dft", "energy_above_hull_meV_per_atom": 78, "magnetic_order": "ferromagnetic", "kind_of_order_is_decided_in_this_method": false}, "notes_on_the_results": {"notes": ["With 2% less and more volume (steps of 0.02 in ln V), and the shape and atoms relaxed, in the same magnetic order, the pressure changes by +1.89 and −1.76 GPa, which is a bulk modulus of 91.2 GPa. Each 1% of volume changes a by 0.32% and c by 0.35%.", "The integral of the spin density's size, which is 0.10 μB per atom, changes by −7.15% when squeezed and by +6.00% when stretched, so d ln m/d ln V is 3.29. The net moment changes by −0.027 and +0.023 μB per formula unit.", "The remaining notes are on the crystal's structure and ground state.", "Started from a learned potential's guess instead, DFT relaxes the crystal into another form, with space group I4/m and 21.51 Å³ per atom, which is 4 meV per atom lower.", "The magnetic order is undecided, since the lowest states are too close to rank with confidence. DFT often gives a metal weak moments that the real one lacks, so this one's may not be real."]}, "run_times": {"this_property": ["r²SCAN relaxation in a fixed cell, 5 runs (5 atoms, 864 k-points, spin-polarised): from 12 s (3 steps) to 30 s (4 steps) on 16 vCPUs, summing to 97 s."]}}